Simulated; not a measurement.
{"formula": "BaSe3", "space_group": "P-42_1m", "property": "dielectric response", "method": {"name": "r²SCAN perturbation theory for the field, and r²SCAN+rVV10 finite displacements for the vibrations, at 0 K", "program": "dft", "known_error": "In our tests against measurements, in r²SCAN, electronic permittivities of main-group and closed-shell compounds were typically 4% too high (65 crystals), and static ones under 20 were 4% off (85, mostly measured at room temperature)."}, "notes": ["In our tests on crystals that have gaps under 1.5 eV and no Pb or Bi, the electronic permittivity was up to 40% off.", "The indices and the reflectance, at normal incidence, hold well below the gap and above the vibrations, and the polarisability is by Clausius and Mossotti's relation. A single permittivity is a mean over directions, and the single index and the reflectance follow from the mean electronic permittivity. The principal indices are listed lowest first, and the birefringence is their spread.", "Tensors have x along a and y in the plane of a and b, and a Born tensor is that of the atom at its site's listed position, with a row for each direction of the field. An element's sites are numbered in the structure's order.", "The listed frequencies are harmonic, at Γ and transverse, with each degenerate set given once. Stability away from Γ wasn't calculated.", "The static permittivity is for a cell that keeps its shape, so it leaves out any part from a piezoelectric strain.", "The remaining notes are on the crystal's structure and ground state.", "The gap in r²SCAN+rVV10 is typically 20 to 30% too narrow, by our tests."], "caution": "Some of these results are doubtful; see the notes after them.", "structure": {"cell": {"a": 7.298, "c": 4.231}, "sites": [["Ba", "2a", 0, 0, 0], ["Se", "2c", 0, 0.5, 0.171], ["Se", "4e", 0.1916, 0.6916, 0.485]], "relaxed_in": "r²SCAN+rVV10", "starting_structure": "a measured one from the Crystallography Open Database"}, "values": {"static_permittivity": 13.3, "electronic_permittivity": 7.26, "ionic_permittivity": 6.04, "refractive_index": 2.7, "principal_refractive_indices": [2.659, 2.713, 2.713], "birefringence": 0.054, "reflectance_below_the_gap": 0.21, "electronic_polarisability_Å3_per_formula_unit": 18.2, "static_permittivity_tensor": [[13.8, 0, 0], [0, 13.8, 0], [0, 0, 12.3]], "electronic_permittivity_tensor": [[7.36, 0, 0], [0, 7.36, 0], [0, 0, 7.07]], "born_charges_e": [{"site": "Ba", "mean": 3.03, "tensor": [[3.09, 0.57, 0], [-0.57, 3.09, 0], [0, 0, 2.92]]}, {"site": "Se1", "mean": 0.12, "tensor": [[-0.36, 1.23, 0], [1.23, -0.36, 0], [0, 0, 1.09]]}, {"site": "Se2", "mean": -1.58, "tensor": [[-1.37, 0.27, -0.02], [0.27, -1.37, -0.02], [-0.01, -0.01, -2.0]]}], "infrared_active_frequencies_cm-1": [63, 80, 90, 94, 107, 123, 131, 239, 253], "permittivity_that_each_adds": [0.72, 1.55, 0.87, 0.6, 0.62, 0.75, 0.75, 0.14, 0.05], "other_optical_frequencies_cm-1": [63, 73, 115, 116, 131, 238], "highest_polar_longitudinal_frequency_cm-1": 254}, "ground_state": {"method": "r²SCAN+rVV10", "program": "dft", "energy_above_hull_meV_per_atom": 0, "magnetic_order": "none"}, "notes_on_the_results": {"notes": ["The least direct gap is only 1.39 eV in r²SCAN, whose gaps are usually too narrow, so the electronic permittivity and the figures that follow from it may be too large. In our tests r²SCAN's ε∞ was 7% above measurement in GaAs, but 29% in Cu₂O, whose band edge has d states.", "Of the 6.04 that the ions add to the mean permittivity, 1.55 comes from the vibration at 80 cm⁻¹ (kinetic energy 84% Ba and 16% Se), 0.87 from that at 90 cm⁻¹ (56% Ba and 44% Se) and 0.75 from that at 131 cm⁻¹ (88% Se and 12% Ba). The lowest vibration that adds 0.1 or more is at 63 cm⁻¹ (57% Se and 43% Ba), and adds 0.72. The polar vibrations' mean frequency, weighted by what each adds and taken over inverse squares, is 90 cm⁻¹.", "The lowest optical vibration's kinetic energy is 100% Se, and the highest one's 100% Se.", "The remaining notes are on the crystal's structure and ground state.", "Learned potentials relaxed some other structures of this formula and put them higher, and DFT didn't calculate them, so one may still be lower."]}, "run_times": {"this_property": ["r²SCAN+rVV10 finite-difference Γ-point phonons with their ground state (8 atoms, 90 k-points): 98 s on 16 vCPUs (AMD EPYC).", "r²SCAN DFPT permittivity and Born charges with their ground state (8 atoms, 90 k-points, 360-point k-mesh for the field's response in a reduced basis): 93 s on 16 vCPUs (AMD EPYC).", "Together these used 51 vCPU-minutes."]}}